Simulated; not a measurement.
{"formula": "USnCl6", "space_group": "P-31c", "property": "electric field gradients and quadrupole couplings", "method": {"name": "r²SCAN+U (U = 1 eV on uranium)", "program": "dft", "known_error": "In our tests on 74 crystals, none a known magnet or with a U, 83 quadrupole couplings lay typically 10% from the measured ones, but small ones can be far off, and in four salts with nearly degenerate d orbitals Fe's Mössbauer splittings were mostly 1.6 to 3 times too large."}, "notes": ["The gradients are for atoms at rest. Vzz is the tensor's principal value of largest size. A coupling is the size of eQVzz/h, for the isotope's tabulated quadrupole moment Q (Stone, IAEA, INDC(NDS)-0833, 2021).", "Spin–orbit coupling is left out, which can move the gradients at and beside U and Sn. In our tests it moved some heavy elements' by next to nothing, and Bi's in Bi₂Se₃ by over half.", "The gradients are those of the magnetic state, whose order, uneven filling of the orbitals or slight distortion can give a site a gradient or an asymmetry that the structure's symmetry forbids. Where it makes a site's atoms differ, the largest is given. An NQR line leaves out the hyperfine field of that order, which would split it.", "The remaining notes are on the crystal's structure and ground state.", "The ground state's moments on uranium are the spins alone, without the orbital moments that spin–orbit coupling brings. The real moments on uranium, and their order, may be quite different, or they may vanish.", "In our tests on UO₂, CeO₂ and CeF₃, the gap in r²SCAN+U was about 1 to 3 eV too narrow (against the measured gaps in Chen and Kaltsoyannis, J. Phys. Chem. C 126, 11426, 2022; Lukens et al., Chemical Science, 2023; and Itoh et al., Journal of Luminescence, 2009).", "With spin–orbit coupling a gap in r²SCAN+U is usually too narrow, so it needn't be nearer the real one than the gap without.", "r²SCAN+U can choose the wrong magnetic order, or give one to a crystal that really has none."], "caution": "The crystal's structure or ground state is in some doubt; see the notes after the results.", "values": {"sites": {"U": {"Vzz_1e21_V_per_m2": null}, "Sn": {"Vzz_1e21_V_per_m2": -0.45, "asymmetry": 0.0}, "Cl": {"Vzz_1e21_V_per_m2": 7.58, "asymmetry": 0.36, "Vzz_axis": "at 29° to its shortest bond (to U)", "isotope": "35Cl", "quadrupole_coupling_size_MHz": 15.0, "highest_NQR_line_MHz": 7.65}}}, "structure": {"cell": {"a": 6.685, "c": 12.716}, "sites": [["U", "2c", "1/3", "2/3", 0.25], ["Sn", "2b", 0, 0, 0], ["Cl", "12i", 0.0081, 0.351, 0.1285]], "relaxed_in": "r²SCAN+U (U = 1 eV on uranium)", "starting_structure": "a calculated one, made by putting other elements into a structure from the Materials Project or the Crystallography Open Database and relaxing it with the learned potential PET-OMat"}, "ground_state": {"method": "r²SCAN+U", "program": "dft", "energy_above_hull_meV_per_atom": 27, "magnetic_order": "ferromagnetic", "kind_of_order_is_decided_in_this_method": false}, "notes_on_the_results": {"notes": ["In 10²¹ V/m², Vzz comes out as +3.35 (asymmetry 0.00) at U. That isn't given as a value, since the f shell may be partly filled, and this calculation can't be relied on for which of its orbitals are filled.", "By Löwdin's projections, Cl's p orbital along the axis of Vzz holds 1.68 electrons, and the two across it 1.84 each on average. These counts move charge from anions to cations, so they compare only between sites with like neighbours, and to about 0.03 electron. In our tests an imbalance of under 0.2 electron followed the gradient poorly.", "The remaining notes are on the crystal's structure and ground state.", "The magnetic order is undecided, since the lowest states are too close to rank with confidence.", "The gap depends on the order: in r²SCAN+U and on the same k-points, another state, with opposed spins and no net moment, has a gap that is 0.16 eV wider.", "The electrons with a U may settle in several states, and this is the lowest that a search found in this cell."]}, "run_times": {"this_property": ["r²SCAN+U single point with electric field gradients (16 atoms, 108 k-points, spin-polarised): 23 s on 16 vCPUs (Intel Xeon).", "r²SCAN+U single point (16 atoms, 108 k-points, spin-polarised): 33 s on 16 vCPUs (Intel Xeon).", "Together these used 15 vCPU-minutes."]}}